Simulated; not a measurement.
{"series": "Selective deposition: a molecule's loss from a layer of each inhibitor on bare Co(0001), by H₂ [hydrogen]", "what_changes": "the inhibitor", "about": "These values are gathered from the members' own records, and the series may have further members that aren't given here. A pair of members is compared in the methods that have both. The methods disagree on it if two put it in opposite orders, each by more than any stated margin, and it's otherwise too close to tell if one is within that margin. Signs are counted likewise. A percentage is null where the mean size is within the margin. Agreement between methods doesn't show that they're right.", "quantities": [{"quantity": "the energy of the fastest reaction's top, from the reactants, in eV", "methods_and_checks": ["Each member is the first loss from one small, full layer, of a molecule from its better-held half (or of the nearest pairs, for a disulfide). A molecule's going back as it came is left out of the losses by heat. Which sorts were searched depends on what lies near those molecules, such as a proton of the face's, so a difference between members may be their packings' doing. A lower path, or another reaction altogether, may exist. Plane-wave PAW DFT on slabs in the DFT code. Learned potentials proposed the structures, r²SCAN+rVV10 converged them, and any other method is a single point on those. Energies have no zero-point terms. The fastest of the searched reactions is taken for each member, by transition-state theory at 250 °C and 10 Pa, so its sort can change along the series. No rate can exceed the gas's collisions with a site. A star marks what is bound to the surface, and an amorphous face is one small patch, whose sites may not be typical. A product can fall back until its by-product leaves, or until a further step uses it up, which is assumed to take a second. An H atom that splits off an arriving molecule on a metal is assumed not to return. This method's transition states missed our check against measurements: r²SCAN+rVV10 put 18 of 19, mostly of small molecules on silicon and metals, lower against the gas than experiments do, and was off by 0.38 eV on average (76% of their mean size, or 3.7 decades in a rate at 250 °C), and rev-vdW-DF2 by 0.30 eV (59%). A second check judged r²SCAN+rVV10's mean errors by pass marks that we fixed beforehand. Its measurements are mostly of small molecules, and its desorptions mostly of weakly bound ones, near 200 K. The 55 free-energy barriers to desorption from metals were 22% off, mostly too high, which passes, but is no better than guessing one value for all (rev-vdW-DF2 was 30% off, mostly too low, and misses). Without Au and Ag r²SCAN+rVV10's error is 32%, which would miss. The 31 on bare oxides and graphite were 18% off, which passes (rev-vdW-DF2 was 29% off, and misses). The 20 prefactors of desorption were 1.5 decades off, mostly too high, which only just passes, but is no better than guessing one value for all. The 16 free-energy barriers to a first reaction on metals were 26% off, mostly too low, which misses (rev-vdW-DF2 was 26% off, mostly too low, and misses). The 14 free-energy barriers to a layer's decomposition on metals were 51% off, mostly too high, which misses, and is no better than guessing one value for all (rev-vdW-DF2 was 50% off, and misses). The worst was four times too high, in a perfect layer that left its fragments no free site, and 3 more layers gave no value. The 10 chances that a precursor reacts at a collision were 4.2 decades off, too high in 8, which misses, and is no better than guessing one value for all (rev-vdW-DF2 was 4.0 decades off, too high in 8, and misses). About half of those references are our estimates from the dose that saturates a face, whereas the calculation is for its best site. The 12 chances that H₂ or CH₄ reacts at a collision with a metal were 1.6 decades off, too high in 12, which passes (rev-vdW-DF2 was 1.0 decades off, too high in 10, and passes). The 43 full layers' densities were 27% off, which misses. On metals the outcome was right for 42 of 43 molecules that react on heating, and 18 of 27 that leave whole, which misses. Another 5 of its slowest cases hadn't ended. No rate was checked for a precursor of Mo, Ru or Hf, on a native oxide, or for any precursor on a layer. These are calculated steps on ideal slabs, and no forecast of whether or where a film grows, even where the methods agree. A rule that we built on such steps called 22 of 50 published cases of selective deposition rightly (44%), where always saying “no selectivity” gets 25."], "members": [{"member": "BuSH [butanethiol]", "note": "C₄H₉S* + H₂ → BuSH + H*. Its saddle is very loose, or another motion's. In r²SCAN+rVV10 its products lie 0.53 eV above that top, which can matter more to its rate. Its cell is the wider one.", "r²SCAN+rVV10": 1.05, "rev-vdW-DF2": 1.09, "optB88-vdW": 1.1}, {"member": "Hacac [acetylacetone (enol)]", "note": "C₅H₇O₂* + H₂ → Hacac + H*. Its cell is the wider one. The layer is crowded, in that its weakest molecule gains 0.7 eV less than a lone one in r²SCAN+rVV10. Any one molecule's loss can relieve that, so a fast loss may only thin the layer.", "r²SCAN+rVV10": 1.16, "rev-vdW-DF2": 1.03, "optB88-vdW": 1.12}, {"member": "aniline", "note": "C₆H₆N* + H₂ → aniline + H*. Its cell is the wider one. The layer is crowded, in that its weakest molecule gains 0.4 eV less than a lone one in r²SCAN+rVV10. Any one molecule's loss can relieve that, so a fast loss may only thin the layer. ", "r²SCAN+rVV10": 0.36, "rev-vdW-DF2": 0.34, "optB88-vdW": 0.39}, {"member": "butanal", "note": "C₄H₇O* + H₂ → butanal + H*. Bonds changed as its surface was relaxed, so that may differ from its description. Its saddle is that of one stage of the reaction, and wasn't joined to the reactants and the product, so a higher one may lie on the way. Its cell is the wider one. The layer is crowded, in that its weakest molecule gains 0.4 eV less than a lone one in r²SCAN+rVV10. Any one molecule's loss can relieve that, so a fast loss may only thin the layer.", "r²SCAN+rVV10": 0.46, "rev-vdW-DF2": 0.08, "optB88-vdW": 0.19}]}, {"quantity": "the fastest reaction's effective free-energy barrier G at 250 °C and 10 Pa, in eV, such that its rate for a site is (kT/h) exp(−G/kT)"}]}